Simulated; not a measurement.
{"formula": "La2Pd2Ga", "space_group": "P4/mbm", "property": "electric field gradients and quadrupole couplings", "method": {"name": "r²SCAN", "program": "our DFT code", "known_error": "In our tests on 74 crystals, 83 quadrupole couplings of various elements lay typically 10% from the measured ones, and within 25% four times in five, though small ones can be far off."}, "notes": ["The gradients are for atoms at rest. Vzz is the tensor's principal value of largest size. A coupling is the size of eQVzz/h, for the isotope's tabulated quadrupole moment Q (Stone, IAEA, INDC(NDS)-0833, 2021).", "The gradient at Pd is what is left of large parts that cancel. In our repeats of gradients over 0.3 × 10²¹ V/m² that passed our other checks, our DFT code's and VASP's sizes differed by over a quarter at 3 of 36 sites of Pd and 12 of 55 of Pt."], "caution": "Some of these results are doubtful; see the notes after them.", "structure": {"cell": {"a": 7.73, "c": 3.97}, "sites": [["La", "4g", 0.1811, 0.6811, 0], ["Pd", "4h", 0.372, 0.872, 0.5], ["Ga", "2b", 0, 0, 0.5]], "relaxed_in": "r²SCAN", "starting_structure": "a calculated one from the Alexandria database"}, "values": {"sites": {"La": {"Vzz_1e21_V_per_m2": -3.33, "asymmetry": 0.62, "isotope": "139La", "quadrupole_coupling_size_MHz": 16.6, "highest_NQR_line_MHz": 3.41}, "Pd": {"Vzz_1e21_V_per_m2": 12.6, "asymmetry": 0.62, "isotope": "105Pd", "quadrupole_coupling_size_MHz": 200, "highest_NQR_line_MHz": 56.5}, "Ga": {"Vzz_1e21_V_per_m2": 2.78, "asymmetry": 0.0, "Vzz_axis": "along c", "isotope": "69Ga", "quadrupole_coupling_size_MHz": 11.5, "highest_NQR_line_MHz": 5.74}}}, "ground_state": {"method": "r²SCAN", "program": "our DFT code", "energy_above_hull_meV_per_atom": 44, "magnetic_order": "none"}, "notes_on_the_results": {"notes": ["By Löwdin's projections, Ga's p orbital along the axis of Vzz holds 0.68 electrons, and the two across it 0.77 each on average. These counts move charge from anions to cations, so they compare only between sites with like neighbours, and to about 0.03 electron. In our tests an imbalance of under 0.2 electron followed the gradient poorly.", "At La and Pd, a coarser mesh of k-points may change the gradient by up to a quarter, or by 0.04 × 10²¹ V/m² where it is small.", "The remaining notes are on the crystal's structure and ground state.", "Another structure of this formula, one from Alexandria in space group Immm, lies 19 meV per atom below the crystal."]}, "run_times": {"this_property": ["Our DFT code, r²SCAN single point with electric field gradients, 2 runs (10 atoms): 14 s (784 k-points) and 28 s (1,664 k-points) on 16 vCPUs (Intel Xeon).", "Our DFT code, r²SCAN single point (10 atoms, 400 k-points): 65 s on 4 vCPUs (Intel Xeon).", "Together these used 16 vCPU-minutes."]}}